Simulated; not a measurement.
{"material": "amorphous Mo₅₁Si₄₉", "nominal_atomic_percent": {"Mo": 51.0, "Si": 49.0}, "how_its_cells_were_made": "The learned potential PET-MAD-S 1.6 cooled 6 melts of about 100 atoms (starting temperature 2000 to 2300 K) at 22 to 26 K/ps, with its pressure corrected to DFT's, to 45% of their starting temperature, and then to 300 K in a few ps. VASP, in r²SCAN at one k-point, without spin, then relaxed each glass's atoms and volume at 0 K. So fast a quench leaves more disorder than a real glass has, and the composition may really crystallise or unmix.", "cell": "Number 3 of 5. One cell's values scatter about the glass's.", "atoms_in_the_cell": {"Mo": 51, "Si": 49}, "structure": {"method": "A learned potential's quench, relaxed in r²SCAN by VASP.", "cubic_cell_side_angstrom": 11.333, "positions_angstrom": {"Mo": [[10.53, 1.46, 3.44], [2.86, 4.26, 5.13], [11.05, 10.92, 5.35], [4.94, 4.35, 0.18], [2.59, 5.05, 9.6], [1.45, 9.12, 11.07], [6.12, 1.96, 9.58], [9.77, 10.19, 9.91], [6.78, 5.44, 2.92], [8.84, 7.85, 7.88], [0.28, 6.17, 0.24], [9.21, 8.66, 4.91], [0.48, 3.42, 1.11], [4.17, 11.29, 5.81], [9.89, 8.56, 1.17], [2.02, 6.72, 6.85], [6.55, 1.33, 5.08], [0.17, 5.21, 5.31], [4.08, 0.16, 2.69], [5.18, 8.08, 2.72], [1.28, 10.34, 2.57], [7.84, 3.22, 7.1], [8.82, 5.79, 5.64], [5.22, 3.34, 6.61], [3.44, 7.12, 0.36], [11.1, 5.93, 8.47], [5.69, 11.08, 0.09], [7.24, 10.29, 8.89], [7.98, 2.57, 3.02], [10.56, 1.66, 10.38], [4.92, 8.19, 5.81], [6.43, 5.94, 7.36], [3.64, 7.96, 8.71], [10.32, 3.39, 7.79], [7.88, 7.29, 10.24], [9.45, 4.55, 10.78], [0.92, 8.28, 4.61], [6.91, 9.84, 6.29], [8.26, 11.08, 4.13], [8.8, 0.1, 1.39], [2.32, 0.64, 0.2], [1.51, 5.73, 2.94], [1.71, 2.04, 8.79], [10.67, 0.66, 7.87], [9.93, 4.59, 2.64], [0.43, 9.1, 7.98], [0.52, 2.37, 5.98], [5.59, 8.55, 10.8], [6.86, 4.48, 9.76], [3.17, 3.1, 2.39], [2.1, 1.03, 4.5]], "Si": [[8.54, 2.63, 9.4], [6.12, 6.6, 0.82], [4.1, 3.27, 8.82], [9.31, 10.11, 7.13], [5.16, 5.53, 5.07], [5.68, 3.23, 2.49], [3.01, 2.2, 6.67], [10.8, 7.33, 6.39], [3.17, 9.55, 4.14], [4.73, 10.1, 7.88], [8.69, 5.37, 8.31], [10.26, 10.13, 3.08], [8.78, 6.33, 1.21], [3.6, 9.55, 1.23], [1.06, 7.9, 1.92], [7.02, 7.39, 4.73], [8.05, 0.64, 10.49], [3.93, 0.84, 9.37], [3.62, 9.99, 10.14], [2.44, 4.97, 0.82], [6.54, 0.67, 2.36], [7.5, 4.0, 0.97], [1.47, 4.29, 7.39], [2.57, 9.22, 6.53], [3.97, 5.36, 7.46], [6.19, 0.82, 7.43], [9.2, 1.33, 5.88], [7.04, 3.99, 4.9], [0.39, 3.93, 9.94], [6.22, 8.16, 8.26], [1.69, 0.09, 7.0], [5.78, 10.18, 4.05], [9.69, 3.49, 4.97], [2.63, 2.97, 10.98], [0.91, 11.07, 9.58], [11.19, 11.01, 0.63], [4.61, 1.87, 0.55], [7.71, 8.92, 2.76], [10.37, 6.87, 3.44], [1.48, 7.27, 9.54], [10.46, 7.82, 10.02], [7.78, 9.53, 0.14], [9.51, 2.51, 1.11], [3.07, 6.85, 4.56], [1.35, 1.4, 2.23], [5.1, 6.24, 9.77], [0.86, 3.4, 3.66], [4.19, 5.61, 2.5], [4.31, 2.24, 4.43]]}}, "density": {"method": "The volume that VASP's r²SCAN gave after the learned potential's quench.", "known_error": "Against 31 measured amorphous metals it was 3% high on average, and its root-mean-square error in a change was 9%.", "g_per_cm3": 7.15}, "resistivity": {"method": "Calculated by the Kubo–Greenwood formula, in r²SCAN without spin, by our plane-wave PAW DFT code, at 500 eV on a shifted 3×3×3 mesh. The formula's delta function is broadened to a half-width of 0.1 eV at 1/e of its height. The conductivity is averaged over the axes. The structure is VASP's relaxed one, with no thermal motion, so the temperature enters only by the Fermi function. Spin–orbit coupling, localisation beyond the cell, and a real sample's impurities, voids and surfaces are left out.", "known_error": "It narrowly missed our bar on 93 measured amorphous metals with under 40% of Mn, Fe and Co. It was about 10% low on average, and the root-mean-square error of the logarithm was 26% (32% among films), against 53% for one constant. By a split made afterwards, the 71 that are based on transition metals give 21% against 28%, with 83% of clearly different pairs in the right order, where our bar is 85%. All ten that measure over 300 µΩ cm came out at 0.4 to 0.7 of that. Only one of the 93 held nitrogen, and none was a boride or phosphide of an early transition metal.", "at_300_k_microohm_cm": 188.0, "at_other_broadenings_microohm_cm": {"0.05 eV": 196.0, "0.2 eV": 187.0, "0.4 eV": 178.0}, "notes_on_the_results": {"cautions": ["Among the checked alloys that were calculated at 100 to 200 µΩ cm, one constant did as well as this method (22%), so a small difference from another such alloy may not be real."]}}, "density_of_states": {"method": "Our sums over the same levels, in r²SCAN without spin, by our plane-wave PAW DFT code, each broadened by exp(−x²/s²) with s = 0.15 eV, and counting both spins.", "known_error": "It wasn't checked against measurements. A measured Sommerfeld coefficient is larger than the bare one, by the electrons' coupling to vibrations and spins.", "at_the_fermi_level_per_ev_and_atom": 0.57}, "run_times": ["r²SCAN ground state and Kubo–Greenwood sums in our DFT code (100 atoms): 154 s on 16 vCPUs (AMD EPYC)."]}